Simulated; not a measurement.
{"pair": "He–Br", "atomic_numbers": [2, 35], "series": ["Short-range repulsion between He and another atom", "Short-range repulsion between Br and another atom"], "about": "The energy of two neutral atoms as they're pushed together, over that of the separate atoms in the same method. It sets how an ion scatters and slows in plasma etching, sputtering and implantation. Each value is that of the lowest electronic state found with the nuclei at rest. A real collision can be too fast to stay in that state, and can eject electrons, and in a solid the neighbours change the last few eV.", "method": "All-electron calculations in PySCF, spin-unrestricted, with scalar relativity (spin-free X2C), Gaussian nuclei, density fitting and no spin–orbit coupling. The basis is Dyall's uncontracted all-electron triple-zeta one, to which we added even-tempered diffuse functions, and d and f functions in its gaps. It has no counterpoise correction. Of the functionals, r²SCAN is the main one, and only ωB97M-V has a term for dispersion.", "search": "At each distance r²SCAN searched the spins and the numbers of filled σ, π, δ and φ orbitals, in the like double-zeta basis, with real orbitals and the symmetry C2v. It moved one electron at a time, tried the neighbouring distances' configurations and orbitals, and tried opposite spins on the two atoms. The other methods ranked up to twelve of its configurations within 2 eV of its lowest, in that basis. Its own lowest few and each of theirs were then run in the triple-zeta basis, where each method gives its lowest. They all start from r²SCAN's orbitals, so they can miss a state that it puts higher or lacks, as where Hartree–Fock would part the two spins further, or slide into another of the same symmetry. No solution's stability was tested, so one may be a saddle point, and too high. For each free atom, up to eight within 2 eV were run in every method. A d-block atom was also run from every high-spin filling of its s and d orbitals, and of their hybrids. Under about 100 eV, Hartree–Fock then made a like search of its own for the pair, and gives the lower of its two results. MP2 and CCSD(T) weren't run on that search's states.", "correlated_methods": "CCSD(T) is unrestricted MP2 in the triple-zeta basis, plus the difference between CCSD(T) and MP2 in the double-zeta one, without its highest empty orbitals. For the pair it's the lowest over the configurations that are lowest in r²SCAN, ωB97M-V or MP2. A run with an amplitude over 0.6 has broken down, and isn't counted, for the pair or for an atom. CCSD(T) also needs the same Hartree–Fock determinant in both bases. So under 100 eV it isn't given where a jump in the difference between their MP2 correlation energies suggests otherwise, as at about 0.2% of points. MP2 and CCSD(T) correlate the outer 35 of the 37 electrons, and are given only at distances where a gap still lies between those and the rest. In MP2 tests of four heavy pairs that freeze shallow shells, that raised the repulsion by up to 4% at 20 to 110 eV, and by up to 16% at a few eV.", "formulas": "ZBL, Kr–C and Molière aren't calculations of this pair. They're the general screened Coulomb formulas that simulators of sputtering and implantation use, with the last two on Firsov's screening length, as in SDTrimSP's manual (Mutzke et al., report IPP 2019-02).", "numerical_checks": "A sample of 89 pairs was searched again, about twice as widely. Atoms with open d shells are the hardest to search, and there is one such atom in 39 of those pairs, and two in 14. Of the sample's 1845 distances, the second search was over 0.05 eV lower at 5 (at worst by 0.08 eV, for Mg–La at 2.2 Å, or 4% of its energy of 2.11 eV), and the first at 4 (at worst by 0.12 eV, for Br–Zr at 2 Å, or 7.1% of its energy of -1.67 eV). At 24 test geometries of 12 pairs, a much finer grid, exact integrals on the same density, and dropping fewer nearly dependent functions each moved r²SCAN's repulsion by at most 0.004 eV, and at most 0.7%.", "lab_check": "This sort of pair hasn't been checked against measurements, which we have only for pairs of noble gases. Pairs of noble gases missed our check against 26 curves of 14 pairs, which were fitted to the scattering of fast beams between 1954 and 1974, and mostly come from one review (Leonas, Sov. Phys. Usp. 15, 266 (1973)). At the middles of those curves, from 0.4 to 78 eV, r²SCAN's closest approach is off by a mean 5.4% (the mark was 5%, the signed mean is +3.7% and the worst 13%), CCSD(T)'s by 5.4% and the ZBL formula's by 9.7%. In its changes between pairs, of a mean 0.61 Å, r²SCAN is off by 21% (the mark was a third), with the right sign in 219 of the 222 over 0.1 Å.", "free_atoms_in_r²SCAN": {"He": {"spin": 0, "highest_filled_level_eV": -16.54}, "Br": {"spin": 1, "highest_filled_level_eV": -7.75}}, "energies_eV": [{"distance_Å": 0.07, "r²SCAN": 8452.3, "LDA": 8451.5, "PBE0": 8451.9, "ωB97M-V": 8452.5, "Hartree–Fock": 8452.6, "MP2": 8451.6, "CCSD(T)": 8451.7, "ZBL": 8676.7, "Kr–C": 8752.3, "Molière": 8330.6}, {"distance_Å": 0.1, "r²SCAN": 4952.5, "LDA": 4950.9, "PBE0": 4951.9, "ωB97M-V": 4952.5, "Hartree–Fock": 4952.8, "MP2": 4951.7, "CCSD(T)": 4951.8, "ZBL": 5095.3, "Kr–C": 5119.1, "Molière": 4887.5}, {"distance_Å": 0.125, "r²SCAN": 3448.9, "LDA": 3447.1, "PBE0": 3448.3, "ωB97M-V": 3448.9, "Hartree–Fock": 3449.1, "MP2": 3448.1, "CCSD(T)": 3448.1, "ZBL": 3560.3, "Kr–C": 3568.2, "Molière": 3413.4}, {"distance_Å": 0.15, "r²SCAN": 2505.4, "LDA": 2503.8, "PBE0": 2504.9, "ωB97M-V": 2505.4, "Hartree–Fock": 2505.5, "MP2": 2504.5, "CCSD(T)": 2504.6, "ZBL": 2610.5, "Kr–C": 2614.3, "Molière": 2504.5}, {"distance_Å": 0.2, "r²SCAN": 1432.6, "LDA": 1431.5, "PBE0": 1432.3, "ωB97M-V": 1432.7, "Hartree–Fock": 1432.5, "MP2": 1431.7, "CCSD(T)": 1431.7, "ZBL": 1540.3, "Kr–C": 1548.0, "Molière": 1489.1}, {"distance_Å": 0.25, "r²SCAN": 891.0, "LDA": 890.0, "PBE0": 890.7, "ωB97M-V": 891.1, "Hartree–Fock": 890.9, "MP2": 890.1, "CCSD(T)": 890.2, "ZBL": 984.9, "Kr–C": 998.3, "Molière": 969.2}, {"distance_Å": 0.3, "r²SCAN": 595.2, "LDA": 593.9, "PBE0": 594.9, "ωB97M-V": 595.3, "Hartree–Fock": 595.4, "MP2": 594.4, "CCSD(T)": 594.5, "ZBL": 664.2, "Kr–C": 680.4, "Molière": 671.3}, {"distance_Å": 0.35, "r²SCAN": 421.1, "LDA": 419.5, "PBE0": 420.9, "ωB97M-V": 421.3, "Hartree–Fock": 421.8, "MP2": 420.5, "CCSD(T)": 420.7, "ZBL": 465.7, "Kr–C": 482.1, "Molière": 486.4}, {"distance_Å": 0.4, "r²SCAN": 310.1, "LDA": 308.3, "PBE0": 310.0, "ωB97M-V": 310.5, "Hartree–Fock": 311.4, "MP2": 309.7, "CCSD(T)": 310.0, "ZBL": 336.5, "Kr–C": 351.7, "Molière": 364.5}, {"distance_Å": 0.45, "r²SCAN": 233.6, "LDA": 231.7, "PBE0": 233.6, "ωB97M-V": 234.0, "Hartree–Fock": 235.2, "MP2": 233.3, "CCSD(T)": 233.7, "ZBL": 249.2, "Kr–C": 262.4, "Molière": 280.2}, {"distance_Å": 0.5, "r²SCAN": 177.7, "LDA": 175.9, "PBE0": 177.7, "ωB97M-V": 178.0, "Hartree–Fock": 179.4, "MP2": 177.4, "CCSD(T)": 177.8, "ZBL": 188.3, "Kr–C": 199.5, "Molière": 219.6}, {"distance_Å": 0.6, "r²SCAN": 104.0, "LDA": 102.6, "PBE0": 104.1, "ωB97M-V": 104.3, "Hartree–Fock": 105.4, "MP2": 103.8, "CCSD(T)": 104.1, "ZBL": 112.9, "Kr–C": 120.4, "Molière": 140.8}, {"distance_Å": 0.7, "r²SCAN": 62.25, "LDA": 61.06, "PBE0": 62.25, "ωB97M-V": 62.39, "Hartree–Fock": 63.21, "MP2": 61.99, "CCSD(T)": 62.23, "ZBL": 71.13, "Kr–C": 76.19, "Molière": 93.78}, {"distance_Å": 0.8, "r²SCAN": 38.61, "LDA": 37.54, "PBE0": 38.58, "ωB97M-V": 38.71, "Hartree–Fock": 39.36, "MP2": 38.39, "CCSD(T)": 38.58, "ZBL": 46.57, "Kr–C": 49.98, "Molière": 64.12}, {"distance_Å": 0.9, "r²SCAN": 25.16, "LDA": 24.18, "PBE0": 25.11, "ωB97M-V": 25.26, "Hartree–Fock": 25.87, "MP2": 25.06, "CCSD(T)": 25.2, "ZBL": 31.39, "Kr–C": 33.76, "Molière": 44.65}, {"distance_Å": 1.0, "r²SCAN": 17.19, "LDA": 16.3, "PBE0": 17.12, "ωB97M-V": 17.29, "Hartree–Fock": 17.93, "MP2": 17.24, "CCSD(T)": 17.33, "ZBL": 21.66, "Kr–C": 23.34, "Molière": 31.52}, {"distance_Å": 1.1, "r²SCAN": 11.94, "LDA": 11.09, "PBE0": 11.86, "ωB97M-V": 12.06, "Hartree–Fock": 12.69, "MP2": 12.04, "CCSD(T)": 12.1, "ZBL": 15.23, "Kr–C": 16.44, "Molière": 22.49}, {"distance_Å": 1.2, "r²SCAN": 8.389, "LDA": 7.584, "PBE0": 8.308, "ωB97M-V": 8.5, "Hartree–Fock": 9.123, "MP2": 8.506, "CCSD(T)": 8.56, "ZBL": 10.89, "Kr–C": 11.77, "Molière": 16.19}, {"distance_Å": 1.3, "r²SCAN": 5.94, "LDA": 5.198, "PBE0": 5.86, "ωB97M-V": 6.03, "Hartree–Fock": 6.619, "MP2": 6.056, "CCSD(T)": 6.102, "ZBL": 7.893, "Kr–C": 8.527, "Molière": 11.73}, {"distance_Å": 1.4, "r²SCAN": 4.217, "LDA": 3.545, "PBE0": 4.142, "ωB97M-V": 4.284, "Hartree–Fock": 4.823, "MP2": 4.326, "CCSD(T)": 4.363, "ZBL": 5.793, "Kr–C": 6.242, "Molière": 8.556}, {"distance_Å": 1.5, "r²SCAN": 2.992, "LDA": 2.395, "PBE0": 2.927, "ωB97M-V": 3.04, "Hartree–Fock": 3.517, "MP2": 3.093, "CCSD(T)": 3.121, "ZBL": 4.3, "Kr–C": 4.609, "Molière": 6.271}, {"distance_Å": 1.6, "r²SCAN": 2.119, "LDA": 1.597, "PBE0": 2.065, "ωB97M-V": 2.152, "Hartree–Fock": 2.562, "MP2": 2.208, "CCSD(T)": 2.229, "ZBL": 3.225, "Kr–C": 3.427, "Molière": 4.617}, {"distance_Å": 1.8, "r²SCAN": 1.056, "LDA": 0.671, "PBE0": 1.02, "ωB97M-V": 1.064, "Hartree–Fock": 1.349, "MP2": 1.115, "CCSD(T)": 1.125, "ZBL": 1.867, "Kr–C": 1.926, "Molière": 2.531}, {"distance_Å": 2.0, "r²SCAN": 0.518, "LDA": 0.247, "PBE0": 0.495, "ωB97M-V": 0.51, "Hartree–Fock": 0.7, "MP2": 0.549, "CCSD(T)": 0.553, "ZBL": 1.118, "Kr–C": 1.101, "Molière": 1.405}, {"distance_Å": 2.2, "r²SCAN": 0.248, "LDA": 0.064, "PBE0": 0.234, "ωB97M-V": 0.234, "Hartree–Fock": 0.356, "MP2": 0.26, "CCSD(T)": 0.261, "ZBL": 0.69, "Kr–C": 0.638, "Molière": 0.788}, {"distance_Å": 2.4, "r²SCAN": 0.116, "LDA": -0.008, "PBE0": 0.106, "ωB97M-V": 0.1, "Hartree–Fock": 0.178, "MP2": 0.115, "CCSD(T)": 0.115, "ZBL": 0.437, "Kr–C": 0.373, "Molière": 0.445}, {"distance_Å": 2.6, "r²SCAN": 0.052, "LDA": -0.03, "PBE0": 0.044, "ωB97M-V": 0.039, "Hartree–Fock": 0.087, "MP2": 0.046, "CCSD(T)": 0.045, "ZBL": 0.283, "Kr–C": 0.22, "Molière": 0.254}, {"distance_Å": 2.8, "r²SCAN": 0.023, "LDA": -0.032, "PBE0": 0.016, "ωB97M-V": 0.012, "Hartree–Fock": 0.042, "MP2": 0.014, "CCSD(T)": 0.013, "ZBL": 0.187, "Kr–C": 0.13, "Molière": 0.145}], "closest_approach": {"about": "The turning point of a head-on collision with that energy in the centre-of-mass frame, by interpolating each method's energies.", "values": [{"energy_eV": 1, "distance_Å": {"r²SCAN": 1.816, "LDA": 1.71, "PBE0": 1.806, "ωB97M-V": 1.817, "Hartree–Fock": 1.892, "MP2": 1.831, "CCSD(T)": 1.834, "ZBL": 2.045, "Kr–C": 2.035, "Molière": 2.117}, "formulas'_errors_in_%_of_r²SCAN's_distance": {"ZBL": 12.7, "Kr–C": 12.1, "Molière": 16.6}, "of_the_methods_but_Hartree–Fock": {"spread_in_%_of_r²SCAN's_distance": 6.8, "against_ZBL": "all stop the atoms closer together"}}, {"energy_eV": 3, "distance_Å": {"r²SCAN": 1.499, "LDA": 1.443, "PBE0": 1.493, "ωB97M-V": 1.504, "Hartree–Fock": 1.55, "MP2": 1.509, "CCSD(T)": 1.512, "ZBL": 1.626, "Kr–C": 1.646, "Molière": 1.743}, "formulas'_errors_in_%_of_r²SCAN's_distance": {"ZBL": 8.4, "Kr–C": 9.8, "Molière": 16.3}, "of_the_methods_but_Hartree–Fock": {"spread_in_%_of_r²SCAN's_distance": 4.6, "against_ZBL": "all stop the atoms closer together"}}, {"energy_eV": 10, "distance_Å": {"r²SCAN": 1.15, "LDA": 1.127, "PBE0": 1.148, "ωB97M-V": 1.153, "Hartree–Fock": 1.172, "MP2": 1.153, "CCSD(T)": 1.155, "ZBL": 1.226, "Kr–C": 1.25, "Molière": 1.35}, "formulas'_errors_in_%_of_r²SCAN's_distance": {"ZBL": 6.6, "Kr–C": 8.7, "Molière": 17.4}, "of_the_methods_but_Hartree–Fock": {"spread_in_%_of_r²SCAN's_distance": 2.4, "against_ZBL": "all stop the atoms closer together"}}, {"energy_eV": 30, "distance_Å": {"r²SCAN": 0.858, "LDA": 0.85, "PBE0": 0.857, "ωB97M-V": 0.858, "Hartree–Fock": 0.863, "MP2": 0.856, "CCSD(T)": 0.858, "ZBL": 0.912, "Kr–C": 0.931, "Molière": 1.014}, "formulas'_errors_in_%_of_r²SCAN's_distance": {"ZBL": 6.3, "Kr–C": 8.6, "Molière": 18.3}, "of_the_methods_but_Hartree–Fock": {"spread_in_%_of_r²SCAN's_distance": 1.0, "against_ZBL": "all stop the atoms closer together"}}, {"energy_eV": 100, "distance_Å": {"r²SCAN": 0.608, "LDA": 0.605, "PBE0": 0.608, "ωB97M-V": 0.608, "Hartree–Fock": 0.61, "MP2": 0.607, "CCSD(T)": 0.608, "ZBL": 0.625, "Kr–C": 0.64, "Molière": 0.684}, "formulas'_errors_in_%_of_r²SCAN's_distance": {"ZBL": 2.9, "Kr–C": 5.3, "Molière": 12.5}, "of_the_methods_but_Hartree–Fock": {"spread_in_%_of_r²SCAN's_distance": 0.5, "against_ZBL": "all stop the atoms closer together"}}, {"energy_eV": 300, "distance_Å": {"r²SCAN": 0.4057, "LDA": 0.4047, "PBE0": 0.4056, "ωB97M-V": 0.4059, "Hartree–Fock": 0.4064, "MP2": 0.4054, "CCSD(T)": 0.4056, "ZBL": 0.4187, "Kr–C": 0.4267, "Molière": 0.4366}, "formulas'_errors_in_%_of_r²SCAN's_distance": {"ZBL": 3.2, "Kr–C": 5.2, "Molière": 7.6}, "of_the_methods_but_Hartree–Fock": {"spread_in_%_of_r²SCAN's_distance": 0.3, "against_ZBL": "all stop the atoms closer together"}}, {"energy_eV": 1000, "distance_Å": {"r²SCAN": 0.237, "LDA": 0.2369, "PBE0": 0.237, "ωB97M-V": 0.2371, "Hartree–Fock": 0.237, "MP2": 0.237, "CCSD(T)": 0.237, "ZBL": 0.2482, "Kr–C": 0.2498, "Molière": 0.2461}, "formulas'_errors_in_%_of_r²SCAN's_distance": {"ZBL": 4.7, "Kr–C": 5.4, "Molière": 3.8}, "of_the_methods_but_Hartree–Fock": {"spread_in_%_of_r²SCAN's_distance": 0.0, "against_ZBL": "all stop the atoms closer together"}}, {"energy_eV": 3000, "distance_Å": {"r²SCAN": 0.1356, "LDA": 0.1356, "PBE0": 0.1356, "ωB97M-V": 0.1356, "Hartree–Fock": 0.1356, "MP2": 0.1356, "CCSD(T)": 0.1356, "ZBL": 0.1384, "Kr–C": 0.1385, "Molière": 0.135}, "formulas'_errors_in_%_of_r²SCAN's_distance": {"ZBL": 2.1, "Kr–C": 2.2, "Molière": -0.4}, "of_the_methods_but_Hartree–Fock": {"spread_in_%_of_r²SCAN's_distance": 0.0, "against_ZBL": "all stop the atoms closer together"}}]}, "momentum_transfer_cross_section": {"about": "The classical scattering integral of 1 − cos θ over the impact area, at that energy in the centre-of-mass frame, by our own quadrature. A calculated curve counts only where it's positive, so the pair's attraction is left out. The nuclear stopping is the energy that the moving atom loses to one at rest, integrated over the impact area, and so is that area times half its loss in a head-on collision. It's for the elements' mean masses, and leaves out electronic stopping.", "values": [{"energy_eV": 100, "area_Å²": {"r²SCAN": 1.45, "LDA": 1.44, "PBE0": 1.45, "ωB97M-V": 1.46, "Hartree–Fock": 1.47, "MP2": 1.45, "CCSD(T)": 1.45, "ZBL": 1.58, "Kr–C": 1.66, "Molière": 1.94}, "formulas'_errors_in_%_of_r²SCAN's_area": {"ZBL": 9.0, "Kr–C": 14.0, "Molière": 33.5}, "nuclear_stopping": {"He on Br": {"energy_in_the_laboratory_eV": 105, "eV_Å²": {"r²SCAN": 13.9, "ZBL": 15.1}}, "Br on He": {"energy_in_the_laboratory_eV": 2096, "eV_Å²": {"r²SCAN": 277.0, "ZBL": 302.0}}}}, {"energy_eV": 300, "area_Å²": {"r²SCAN": 0.712, "LDA": 0.708, "PBE0": 0.713, "ωB97M-V": 0.713, "Hartree–Fock": 0.717, "MP2": 0.711, "CCSD(T)": 0.713, "ZBL": 0.749, "Kr–C": 0.782, "Molière": 0.859}, "formulas'_errors_in_%_of_r²SCAN's_area": {"ZBL": 5.1, "Kr–C": 9.7, "Molière": 20.5}, "nuclear_stopping": {"He on Br": {"energy_in_the_laboratory_eV": 315, "eV_Å²": {"r²SCAN": 20.4, "ZBL": 21.4}}, "Br on He": {"energy_in_the_laboratory_eV": 6289, "eV_Å²": {"r²SCAN": 407.0, "ZBL": 428.0}}}}, {"energy_eV": 1000, "area_Å²": {"r²SCAN": 0.263, "LDA": 0.262, "PBE0": 0.263, "ωB97M-V": 0.263, "Hartree–Fock": 0.263, "MP2": 0.263, "CCSD(T)": 0.263, "ZBL": 0.286, "Kr–C": 0.294, "Molière": 0.296}, "formulas'_errors_in_%_of_r²SCAN's_area": {"ZBL": 8.9, "Kr–C": 11.8, "Molière": 12.4}, "nuclear_stopping": {"He on Br": {"energy_in_the_laboratory_eV": 1050, "eV_Å²": {"r²SCAN": 25.1, "ZBL": 27.3}}, "Br on He": {"energy_in_the_laboratory_eV": 20963, "eV_Å²": {"r²SCAN": 501.0, "ZBL": 545.0}}}}, {"energy_eV": 3000, "area_Å²": {"r²SCAN": 0.0938, "LDA": 0.0938, "PBE0": 0.0938, "ωB97M-V": 0.0938, "Hartree–Fock": 0.0938, "MP2": 0.0938, "CCSD(T)": 0.0938, "ZBL": 0.1, "Kr–C": 0.101, "Molière": 0.0974}, "formulas'_errors_in_%_of_r²SCAN's_area": {"ZBL": 6.9, "Kr–C": 7.7, "Molière": 3.8}, "nuclear_stopping": {"He on Br": {"energy_in_the_laboratory_eV": 3150, "eV_Å²": {"r²SCAN": 26.9, "ZBL": 28.7}}, "Br on He": {"energy_in_the_laboratory_eV": 62889, "eV_Å²": {"r²SCAN": 536.0, "ZBL": 573.0}}}}]}, "electronic_states": {"about": "In r²SCAN. The screening is the energy as a share of the bare nuclei's repulsion. The spin is the excess of electrons with one spin over those with the other, or 2S. Where S² is well over S(S + 1), the determinant mixes several spin states, and its spin needn't be the true ground state's. Other methods' spins are given where their lowest configuration's differs. A dipole is positive if the second atom's end is. The next configuration's energy is over the lowest's, and is given only where one that was run lies within 1 eV. It has to differ in its numbers of σ, π, δ or φ electrons, or of doubly filled orbitals.", "values": [{"distance_Å": 0.07, "screening": 0.587, "electrons": "17 σ, 16 π, 4 δ", "spin": 1, "S²": 0.75, "highest_filled_level_eV": -2.4, "dipole_D": 1.36, "starts_tried": 7}, {"distance_Å": 0.1, "screening": 0.491, "electrons": "17 σ, 16 π, 4 δ", "spin": 1, "S²": 0.75, "highest_filled_level_eV": -2.39, "dipole_D": 1.26, "starts_tried": 8}, {"distance_Å": 0.125, "screening": 0.428, "electrons": "17 σ, 16 π, 4 δ", "spin": 1, "S²": 0.75, "highest_filled_level_eV": -2.38, "dipole_D": 1.5, "starts_tried": 8}, {"distance_Å": 0.15, "screening": 0.373, "electrons": "17 σ, 16 π, 4 δ", "spin": 1, "S²": 0.75, "highest_filled_level_eV": -2.38, "dipole_D": 1.9, "starts_tried": 8}, {"distance_Å": 0.2, "screening": 0.284, "electrons": "17 σ, 16 π, 4 δ", "spin": 1, "S²": 0.75, "highest_filled_level_eV": -2.37, "dipole_D": 2.41, "starts_tried": 8}, {"distance_Å": 0.25, "screening": 0.221, "electrons": "17 σ, 16 π, 4 δ", "spin": 1, "S²": 0.75, "highest_filled_level_eV": -2.38, "dipole_D": 2.56, "starts_tried": 8}, {"distance_Å": 0.3, "screening": 0.177, "electrons": "17 σ, 16 π, 4 δ", "spin": 1, "S²": 0.75, "highest_filled_level_eV": -2.39, "dipole_D": 2.71, "starts_tried": 6}, {"distance_Å": 0.35, "screening": 0.146, "electrons": "17 σ, 16 π, 4 δ", "spin": 1, "S²": 0.75, "highest_filled_level_eV": -2.4, "dipole_D": 3.02, "starts_tried": 6}, {"distance_Å": 0.4, "screening": 0.123, "electrons": "17 σ, 16 π, 4 δ", "spin": 1, "S²": 0.75, "highest_filled_level_eV": -2.42, "dipole_D": 3.46, "starts_tried": 6}, {"distance_Å": 0.45, "screening": 0.104, "electrons": "17 σ, 16 π, 4 δ", "spin": 1, "S²": 0.75, "highest_filled_level_eV": -2.49, "dipole_D": 3.75, "starts_tried": 6}, {"distance_Å": 0.5, "screening": 0.0881, "electrons": "17 σ, 16 π, 4 δ", "spin": 1, "S²": 0.75, "highest_filled_level_eV": -2.59, "dipole_D": 3.75, "starts_tried": 6}, {"distance_Å": 0.6, "screening": 0.0619, "electrons": "17 σ, 16 π, 4 δ", "spin": 1, "S²": 0.75, "highest_filled_level_eV": -2.76, "dipole_D": 3.39, "starts_tried": 6}, {"distance_Å": 0.7, "screening": 0.0432, "electrons": "17 σ, 16 π, 4 δ", "spin": 1, "S²": 0.75, "highest_filled_level_eV": -2.8, "dipole_D": 3.03, "starts_tried": 6}, {"distance_Å": 0.8, "screening": 0.0306, "electrons": "17 σ, 16 π, 4 δ", "spin": 1, "S²": 0.75, "highest_filled_level_eV": -2.74, "dipole_D": 2.5, "starts_tried": 6}, {"distance_Å": 0.9, "screening": 0.0225, "electrons": "17 σ, 16 π, 4 δ", "spin": 1, "S²": 0.75, "highest_filled_level_eV": -2.59, "dipole_D": 1.05, "starts_tried": 6}, {"distance_Å": 1.0, "screening": 0.0171, "electrons": "17 σ, 16 π, 4 δ", "spin": 1, "S²": 0.75, "highest_filled_level_eV": -2.18, "dipole_D": -2.35, "starts_tried": 6}, {"distance_Å": 1.1, "screening": 0.013, "electrons": "17 σ, 16 π, 4 δ", "spin": 1, "S²": 0.75, "highest_filled_level_eV": -2.63, "dipole_D": -2.76, "starts_tried": 6}, {"distance_Å": 1.2, "screening": 0.00999, "electrons": "17 σ, 16 π, 4 δ", "spin": 1, "S²": 0.75, "highest_filled_level_eV": -3.54, "dipole_D": -2.17, "starts_tried": 5}, {"distance_Å": 1.3, "screening": 0.00766, "electrons": "17 σ, 16 π, 4 δ", "spin": 1, "S²": 0.75, "highest_filled_level_eV": -4.49, "dipole_D": -1.79, "starts_tried": 5}, {"distance_Å": 1.4, "screening": 0.00586, "electrons": "17 σ, 16 π, 4 δ", "spin": 1, "S²": 0.75, "highest_filled_level_eV": -5.41, "dipole_D": -1.51, "starts_tried": 5}, {"distance_Å": 1.5, "screening": 0.00445, "electrons": "17 σ, 16 π, 4 δ", "spin": 1, "S²": 0.75, "highest_filled_level_eV": -6.23, "dipole_D": -1.28, "starts_tried": 6}, {"distance_Å": 1.6, "screening": 0.00336, "electrons": "17 σ, 16 π, 4 δ", "spin": 1, "S²": 0.75, "highest_filled_level_eV": -6.93, "dipole_D": -1.09, "starts_tried": 6}, {"distance_Å": 1.8, "screening": 0.00189, "electrons": "17 σ, 16 π, 4 δ", "spin": 1, "S²": 0.75, "highest_filled_level_eV": -7.58, "dipole_D": -0.77, "starts_tried": 6}, {"distance_Å": 2.0, "screening": 0.00103, "electrons": "17 σ, 16 π, 4 δ", "spin": 1, "S²": 0.75, "highest_filled_level_eV": -7.62, "dipole_D": -0.52, "next_configuration_eV": 0.75, "starts_tried": 6}, {"distance_Å": 2.2, "screening": 0.000542, "electrons": "17 σ, 16 π, 4 δ", "spin": 1, "S²": 0.75, "highest_filled_level_eV": -7.65, "dipole_D": -0.34, "next_configuration_eV": 0.41, "starts_tried": 6}, {"distance_Å": 2.4, "screening": 0.000276, "electrons": "17 σ, 16 π, 4 δ", "spin": 1, "S²": 0.75, "highest_filled_level_eV": -7.68, "dipole_D": -0.22, "next_configuration_eV": 0.22, "starts_tried": 6}, {"distance_Å": 2.6, "screening": 0.000135, "electrons": "17 σ, 16 π, 4 δ", "spin": 1, "S²": 0.75, "highest_filled_level_eV": -7.71, "dipole_D": -0.14, "next_configuration_eV": 0.12, "starts_tried": 6}, {"distance_Å": 2.8, "screening": 6.29e-05, "electrons": "17 σ, 16 π, 4 δ", "spin": 1, "S²": 0.75, "highest_filled_level_eV": -7.72, "dipole_D": -0.09, "next_configuration_eV": 0.06, "starts_tried": 6}]}, "convergence_with_the_basis": [{"distance_Å": 0.125, "r²SCAN_eV": {"double_zeta": 3453.4, "triple_zeta": 3448.9, "quadruple_zeta": 3448.2}, "triple_over_quadruple_in_%": 0.0}, {"distance_Å": 0.4, "r²SCAN_eV": {"double_zeta": 311.8, "triple_zeta": 310.1, "quadruple_zeta": 309.6}, "triple_over_quadruple_in_%": 0.2}, {"distance_Å": 0.9, "r²SCAN_eV": {"double_zeta": 25.36, "triple_zeta": 25.16, "quadruple_zeta": 25.13}, "triple_over_quadruple_in_%": 0.1}, {"distance_Å": 1.5, "r²SCAN_eV": {"double_zeta": 2.995, "triple_zeta": 2.992, "quadruple_zeta": 2.989}, "triple_over_quadruple_in_%": 0.1}], "against_VASP": {"about": "How close VASP's PAW files can come. These are other runs than those above: r²SCAN without spin and with Fermi smearing of 0.3 eV, for the pair and its atoms, so that both codes treat spin and occupations alike. The values are free energies. VASP had its PBE-made files, a cubic box of 11 Å and the stated cutoff. Its error is against PySCF with all electrons, and includes those of its frozen cores, its overlapping spheres, its cutoff and its box, and that of PySCF's basis. The box's reached 3.5% in tests with Cs, at 3 eV. VASP's error is given as a percentage only where the all-electron repulsion is over 3 eV. A null is a run that didn't converge or finish, as VASP's may not where its spheres overlap far.", "values": [{"distance_Å": 0.45, "all_electrons_eV": 233.8, "VASP_eV": {"He and Br at 400 eV": 180.8, "He_GW and Br_GW at 900 eV": 174.2}, "error_in_%": {"He and Br at 400 eV": -22.7, "He_GW and Br_GW at 900 eV": -25.5}}, {"distance_Å": 0.5, "all_electrons_eV": 177.9, "VASP_eV": {"He and Br at 400 eV": 140.2, "He_GW and Br_GW at 900 eV": 135.7}, "error_in_%": {"He and Br at 400 eV": -21.2, "He_GW and Br_GW at 900 eV": -23.7}}, {"distance_Å": 0.6, "all_electrons_eV": 104.3, "VASP_eV": {"He and Br at 400 eV": 84.76, "He_GW and Br_GW at 900 eV": 83.01}, "error_in_%": {"He and Br at 400 eV": -18.8, "He_GW and Br_GW at 900 eV": -20.4}}, {"distance_Å": 0.7, "all_electrons_eV": 62.53, "VASP_eV": {"He and Br at 400 eV": 52.14, "He_GW and Br_GW at 900 eV": 51.42}, "error_in_%": {"He and Br at 400 eV": -16.6, "He_GW and Br_GW at 900 eV": -17.8}}, {"distance_Å": 0.8, "all_electrons_eV": 38.87, "VASP_eV": {"He and Br at 400 eV": 33.42, "He_GW and Br_GW at 900 eV": 32.9}, "error_in_%": {"He and Br at 400 eV": -14.0, "He_GW and Br_GW at 900 eV": -15.4}}, {"distance_Å": 0.9, "all_electrons_eV": 25.41, "VASP_eV": {"He and Br at 400 eV": 22.8, "He_GW and Br_GW at 900 eV": 22.32}, "error_in_%": {"He and Br at 400 eV": -10.3, "He_GW and Br_GW at 900 eV": -12.2}}, {"distance_Å": 1.0, "all_electrons_eV": 17.46, "VASP_eV": {"He and Br at 400 eV": 16.45, "He_GW and Br_GW at 900 eV": 16.08}, "error_in_%": {"He and Br at 400 eV": -5.8, "He_GW and Br_GW at 900 eV": -7.9}}, {"distance_Å": 1.1, "all_electrons_eV": 12.31, "VASP_eV": {"He and Br at 400 eV": 12.07, "He_GW and Br_GW at 900 eV": 11.85}, "error_in_%": {"He and Br at 400 eV": -2.0, "He_GW and Br_GW at 900 eV": -3.7}}, {"distance_Å": 1.2, "all_electrons_eV": 8.784, "VASP_eV": {"He and Br at 400 eV": 8.782, "He_GW and Br_GW at 900 eV": 8.689}, "error_in_%": {"He and Br at 400 eV": 0.0, "He_GW and Br_GW at 900 eV": -1.1}}, {"distance_Å": 1.3, "all_electrons_eV": 6.353, "VASP_eV": {"He and Br at 400 eV": 6.37, "He_GW and Br_GW at 900 eV": 6.337}, "error_in_%": {"He and Br at 400 eV": 0.3, "He_GW and Br_GW at 900 eV": -0.2}}, {"distance_Å": 1.4, "all_electrons_eV": 4.649, "VASP_eV": {"He and Br at 400 eV": 4.647, "He_GW and Br_GW at 900 eV": 4.636}, "error_in_%": {"He and Br at 400 eV": 0.0, "He_GW and Br_GW at 900 eV": -0.3}}, {"distance_Å": 1.5, "all_electrons_eV": 3.445, "VASP_eV": {"He and Br at 400 eV": 3.435, "He_GW and Br_GW at 900 eV": 3.43}, "error_in_%": {"He and Br at 400 eV": -0.3, "He_GW and Br_GW at 900 eV": -0.4}}, {"distance_Å": 1.6, "all_electrons_eV": 2.591, "VASP_eV": {"He and Br at 400 eV": 2.579, "He_GW and Br_GW at 900 eV": 2.579}}]}, "run_times": ["a free atom's levels in PySCF, in r²SCAN and then Hartree–Fock, to choose its frozen core, 2 runs (1 atoms): 2 to 5 s each on 16 vCPUs (AMD EPYC).", "all-electron runs of a free atom in PySCF: a search of its configurations in r²SCAN, and then LDA, PBE0, ωB97M-V, Hartree–Fock, MP2 and CCSD(T), 2 runs (1 atoms): 6 to 35 s each on 16 vCPUs (AMD EPYC).", "all-electron runs of the pair at each distance in PySCF: a search of its configurations in r²SCAN, and then LDA, PBE0, ωB97M-V, Hartree–Fock, MP2 and CCSD(T) (2 atoms): 767 s on 16 vCPUs (AMD EPYC).", "a search of the pair's configurations, in all-electron Hartree–Fock in PySCF (2 atoms): 51 s on 16 vCPUs (AMD EPYC).", "all-electron r²SCAN single points without spin in PySCF, of the pair and its atoms (2 atoms): 22 s on 16 vCPUs (AMD EPYC)."]}